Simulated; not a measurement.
{"formula": "Cs2HgBrCl3", "space_group": "Immm", "property": "band gap", "method": {"name": "HSE06, without phonons or spin–orbit coupling, but for the values that name the coupling", "program": "dft", "known_error": "In our tests on 150 semiconductors to which it gave 1 to 4 eV, HSE06 missed the measured gap by 0.3 eV on average, and was up to about 1 eV too narrow in ionic ones."}, "notes": ["The change that spin–orbit coupling makes to the gap is from HSE06 made self-consistent with it.", "Coordinates of k are in the reciprocal axes of the conventional cell."], "values": {"band_gap_eV": 2.09, "gap_type": "indirect", "valence_top_at": "zone-boundary point k = (0.5, 0.5, 0)", "conduction_bottom_at": "Γ", "least_direct_gap_eV": 3.55, "least_direct_gap_at": "Γ", "band_gap_with_spin_orbit_eV": 2.04, "least_direct_gap_with_spin_orbit_eV": 3.44}, "structure": {"cell": {"a": 5.377, "b": 5.48, "c": 16.886}, "sites": [["Cs", "4i", 0, 0, 0.358], ["Hg", "2a", 0, 0, 0], ["Br", "2d", 0.5, 0, 0.5], ["Cl", "2b", 0, 0.5, 0.5], ["Cl", "4i", 0, 0, 0.1563]], "relaxed_in": "r²SCAN+rVV10", "starting_structure": "a calculated one from the Alexandria database"}, "ground_state": {"method": "r²SCAN+rVV10", "program": "dft", "energy_above_hull_meV_per_atom": 25, "band_gap_eV": 1.47, "band_gap_with_spin_orbit_eV": 1.42, "magnetic_order": "none"}, "run_times": {"this_property": ["HSE06 single point with band energies, 2 runs (7 atoms): 9 s (15 k-points, bands at 1 k-point) and 19 s (64 k-points, bands at 2 k-points) on 16 vCPUs (Intel Xeon).", "HSE06+SOC single point with band energies (7 atoms, 15 k-points, bands at 1 k-point): 53 s on 16 vCPUs (Intel Xeon).", "Together these used 22 vCPU-minutes."]}}